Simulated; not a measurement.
{"formula": "LiLaHf2N4", "space_group": "Cmcm", "property": "effective masses", "method": {"name": "r²SCAN without spin–orbit coupling or phonons, as the bare bands' conductivity masses, averaged over each edge's carriers at 300 K", "program": "The DFT code and BoltzTraP2 26.3.1"}, "notes": ["A carrier's mass is the harmonic mean over directions.", "The distance to the next band is the least at one k-point, among the states within 0.1 eV of the edge.", "Coordinates of k are in the reciprocal axes of the conventional cell."], "caution": "Some of these results are doubtful; see the notes after them.", "structure": {"cell": {"a": 3.291, "b": 10.812, "c": 11.068}, "sites": [["Li", "4c", 0, 0.1635, 0.25], ["La", "4c", 0, 0.8961, 0.25], ["Hf", "8f", 0, 0.3653, 0.5572], ["N", "4a", 0, 0, 0], ["N", "4c", 0, 0.5665, 0.25], ["N", "8f", 0, 0.261, 0.1078]], "relaxed_in": "r²SCAN", "starting_structure": "a calculated one from the Alexandria database"}, "values": {"electron_mass_mₑ": 0.4, "electron_masses_by_direction_mₑ": {"along a": 0.24, "along b": 0.58, "along c": 0.62}, "electron_density_of_states_mass_mₑ": 0.44, "effective_density_of_conduction_states_at_300_K_per_cm3": 7.2e+18, "conduction_bottom_at": "zone-boundary point k = (0, 1, 0)", "distance_to_the_next_conduction_band_eV": 0.72, "hole_mass_mₑ": 1.0, "hole_masses_by_direction_mₑ": {"along c": 0.44, "along a": 2.1, "along b": 4.6}, "hole_density_of_states_mass_mₑ": 1.7, "effective_density_of_valence_states_at_300_K_per_cm3": 5.4e+19, "valence_top_at": "Γ", "distance_to_the_next_valence_band_eV": 0.01}, "ground_state": {"method": "r²SCAN", "program": "dft", "energy_above_hull_meV_per_atom": 0, "magnetic_order": "none"}, "notes_on_the_results": {"notes": ["The gap of these bands, 0.40 eV, is well under HSE06's with spin–orbit coupling, 0.87, so a light band's mass is probably too light.", "The remaining notes are on the crystal's structure and ground state.", "In r²SCAN, a gap as narrow as this crystal's is often half the real one, or less."], "on_the_method": {"known_error": "These bands' gap is far from HSE06's, which our tests don't cover, and a light band's mass can then be off by a factor of two or more."}}, "run_times": {"this_property": ["r²SCAN single point with band energies, 6 runs (16 atoms, 180 k-points): from 10 s (bands at 68 k-points) to 25 s (bands at 320 k-points) on 16 vCPUs (AMD EPYC), summing to 85 s.", "BoltzTraP2, band interpolation and Boltzmann transport (16 atoms, 6 bands, 740 irreducible k-points): 34 s on 4 vCPUs (AMD EPYC).", "Together these used 25 vCPU-minutes."]}}